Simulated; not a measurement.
{"formula": "Co3In2Ge2", "space_group": "C2/m", "property": "magnetic ground state among collinear orders", "method": {"name": "r²SCAN", "program": "dft", "known_error": "On metals of V to Ni other than oxides and halides in our tests, it told rightly whether a magnet has a net moment or is an antiferromagnet in 82 of 96, made strong magnets' net moments 14% too large on average, and gave moments to 13 of 22 that have no magnetic order. Its competing phases and elements may have used any of our builds. Put on one zero, their energies agreed within 0.13 meV per atom in nine of ten, but about one magnetic run in fifty ended in another state."}, "notes": ["The moments are spins alone, and a site's is that within a sphere whose radius is about 0.4 of its atom's shortest bond.", "A label such as Co1 counts that element's sites, in the structure's order.", "r²SCAN puts the magnetic metals Cr, Fe and Co too low in energy beside many of their compounds, so one that has been made can seem unstable, most of all where that element is among its competing phases.", "Plain r²SCAN's moments in the antiferromagnetic metals that we tested were about right where the measured ones are large, but 1 to 2 μB too high where those are about 2 μB or less. Plain r²SCAN also gives moments, small or large, to many metals that have no magnetic order."], "caution": "Some of these results are doubtful; see the notes after them.", "structure": {"cell": {"a": 12.294, "b": 3.919, "c": 4.829, "beta": 106.75}, "sites": [["Co", "2a", 0, 0, 0], ["Co", "4i", 0.2207, 0, 0.1433], ["In", "4i", 0.1296, 0, 0.564], ["Ge", "4i", 0.384, 0, 0.9789]], "relaxed_in": "r²SCAN", "starting_structure": "a calculated one from the Alexandria database"}, "values": {"magnetic_order": "antiferromagnetic", "kind_of_order_is_decided_in_this_method": true, "net_moment_μB_per_formula_unit": 0.0, "site_moments_μB": {"Co1": [0.99, -0.99], "Co2": [0.7, -0.7]}, "list_of_orders": [{"order": "the ground state's order (spins opposed in all of the Co1–Co2 pairs at 2.60 Å, half of the Co2–Co2 pairs at 2.62 Å and half at 3.85 Å)", "energy_meV_per_magnetic_atom": -19.0}, {"order": "spins opposed in none of the Co1–Co2 pairs at 2.60 Å, all of the Co2–Co2 pairs at 2.62 Å and none at 3.85 Å (0.6 μB on Co)", "energy_meV_per_magnetic_atom": -5.8}, {"order": "parallel spins (0.5 μB on only 2/3 of the Co)", "energy_meV_per_magnetic_atom": 0}]}, "ground_state": {"method": "r²SCAN", "program": "dft", "energy_above_hull_meV_per_atom": 140}, "notes_on_the_results": {"notes": ["By their coarse meshes of k-points, the list's energies can be several meV off.", "Spins are opposed in all of the Co1–Co2 pairs at 2.60 Å and in half of the Co2–Co2 pairs at 2.62 Å.", "This is the lowest state found from 22 collinear starts. The list's distances and energies, per Co, are from rougher runs with fewer k-points, on one structure close to the final one. With the two compared states relaxed and with the full k-points, this state lies 10.6 meV per Co below parallel spins. The list leaves out further states, from +1.5 up."]}}